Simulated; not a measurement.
{"formula": "PbBi2Nb2O9", "space_group": "I4/mmm", "property": "relaxed structure and formation energy", "method": {"name": "r²SCAN", "program": "dft", "known_error": "On oxides and halides in our tests, it missed measured formation enthalpies by 0.07 eV per atom and volumes by 1% on average. Its competing phases and elements may have used any of our builds. Put on one zero, their energies agreed within 0.13 meV per atom in nine of ten, but about one magnetic run in fifty ended in another state."}, "notes": ["A learned potential took the relaxation's first steps, and DFT finished it. No distortion of lower symmetry was looked for, except any that an order of spins or orbitals brings, so the crystal may be unstable against one.", "The values with spin–orbit coupling rest on a further run, with no atom moved. All the others leave it out. In our tests on four compounds of Pb, formation energies lay 0.12 eV per atom below measured enthalpies on average without the coupling, and 0.03 below with it.", "The hull is built from a list of measured and predicted phases of these elements, in the same method. Most of those were relaxed by a learned potential and then loosely by DFT, which in a few left the potential's cell as it was.", "In our tests the cohesive energies of 22 transition metals missed by 0.4 eV per atom on average, and a compound carries its elements' errors in proportion.", "Without spin–orbit coupling, which lowers free atoms of Tl, Pb, Bi and Po, the cohesive energy is too high.", "A label such as O1 counts that element's sites, in the structure's order.", "The formation energy is relative to fcc Pb, rhombohedral Bi, bcc Nb and O₂ molecules.", "A real form can lie above another if it is made at high pressure or temperature. DFT can also misrank two forms, as r²SCAN puts rutile above anatase, and hcp Co above bcc.", "The gap in r²SCAN is typically 20 to 30% too narrow, by our tests."], "values": {"formation_energy_eV_per_atom": -2.13, "energy_above_hull_meV_per_atom": 29, "cohesive_energy_eV_per_atom": 5.4, "band_gap_eV": 1.65, "gap_is_direct": false, "least_direct_gap_eV": 2.66, "density_g_per_cm3": 8.38, "volume_Å3_per_atom": 13.52, "magnetic_order": "none", "formation_energy_with_spin_orbit_eV_per_atom": -2.037, "band_gap_with_spin_orbit_eV": 1.65, "least_direct_gap_with_spin_orbit_eV": 2.68, "dimensions_of_bonding": 3, "is_polar": false, "nearest_neighbours_Å": {"Nb–O": 1.87, "Bi–O": 2.31, "Pb–O": 2.77}, "neighbours": {"Pb": "12 O (4 at 2.77 and 8 at 2.79 Å) [PbO₁₂ cuboctahedron]", "Bi": "8 O (4 at 2.31 and 4 at 2.92 Å) [1 more O at 3.35 Å]", "Nb": "6 O (1 at 1.87, 4 at 1.97 and 1 at 2.17 Å) [NbO₆ octahedron, uneven bonds, angles 84 to 96°]", "O1": "2 Nb at 2.17 Å (180° apart) and 4 Pb at 2.77 Å", "O2": "4 Bi at 2.31 Å", "O3": "1 Nb at 1.87 Å and 4 Bi at 2.92 Å", "O4": "2 Nb at 1.97 Å (169° apart) and 2 Pb at 2.79 Å"}, "shortest_distances_of_other_pairs_Å": {"Pb–Nb": 3.52, "Bi–Bi": 3.69, "Pb–Pb": 3.92, "Nb–Nb": 3.92, "Bi–Nb": 3.92}, "lowest_mixture_of_other_formulas": [{"formula": "Bi4Nb2O11", "space_group": "P-1", "share_of_atoms": 0.434, "formation_energy_eV_per_atom": -2.01, "structure_is_by_analogy": true}, {"formula": "Pb14Nb10O39", "space_group": "Amm2", "share_of_atoms": 0.321, "formation_energy_eV_per_atom": -2.252, "structure_is_from": "the Materials Project"}, {"formula": "BiNbO4", "space_group": "Pnna", "share_of_atoms": 0.245, "formation_energy_eV_per_atom": -2.304, "structure_is_from": "the Materials Project"}], "energy_above_that_mixture_meV_per_atom": 29}, "measured": ["Measured on PbBi2Nb2O9 (Cmc21): optical gap 2.88 eV.", "Measured on Nb2Bi2PbO9 (Cmc21): optical gap 2.88 eV (at an unstated temperature, by diffuse reflectance, on a powder).", "Measured: volume 13.78 Å³/atom (diffraction)."], "structure": {"cell": {"a": 3.917, "c": 24.678}, "sites": [["Pb", "2a", 0, 0, 0], ["Bi", "4e", 0, 0, 0.2007], ["Nb", "4e", 0, 0, 0.4119], ["O", "2b", 0, 0, 0.5], ["O", "4d", 0, 0.5, 0.25], ["O", "4e", 0, 0, 0.3363], ["O", "8g", 0, 0.5, 0.0803]], "relaxed_in": "r²SCAN", "before_relaxation": {"source": "a calculated one from the Materials Project", "space_group": "I4/mmm", "cell": {"a": 3.965, "c": 25.119}, "sites": [["Pb", "2a", 0, 0, 0], ["Bi", "4e", 0, 0, 0.2011], ["Nb", "4e", 0, 0, 0.4123], ["O", "2b", 0, 0, 0.5], ["O", "4d", 0, 0.5, 0.25], ["O", "4e", 0, 0, 0.3366], ["O", "8g", 0, 0.5, 0.0799]]}}, "notes_on_the_results": {"notes": ["Through its 12 O, Pb shares faces with 4 Pb and 8 Nb, and corners with 4 Pb. Through its 8 O, Bi shares faces with 4 Bi, edges with 4 Bi, and corners with 4 Bi and 4 Nb. Through its 6 O, Nb shares faces with 4 Pb, and corners with 4 Bi and 5 Nb (Nb–O–Nb 169 to 180°).", "The strongest bonds, judged by their lengths, form layers, but the longer bonds between those, of which the shortest is Bi–O at 2.92 Å, add up to enough for the network to count as three-dimensional. They wouldn't if all were about 0.1 Å longer, so calling it three-dimensional says little about how firmly the layers hold.", "Another structure of this formula, one from the Materials Project in space group Cmc2_1, lies 29 meV per atom below the crystal. That structure has a formation energy of −2.160 eV per atom and 14.1 Å³ per atom, and is listed with 28 atoms in its primitive cell. On its own mesh of k-points, that structure's gap is 2.7 eV in r²SCAN. The Materials Project or the COD lists a sample in that space group.", "The relaxed crystal is itself among the listed phases, one from the Materials Project, and the Materials Project or the COD lists a sample in its space group.", "No moments survive from a start with parallel spins.", "The band gap is indirect, from the zone-boundary point k = (0.5, 0, 0.5) to Γ. The least direct gap lies at a point near k = (0, 0, 0.67). Here k is in the reciprocal axes of the conventional cell."]}, "run_times": {"relaxation_and_ground_state": ["r²SCAN single point, 2 runs (14 atoms, 49 k-points): 6 s (spin-polarised) and 7 s on 4 vCPUs.", "r²SCAN relaxation, 2 runs (14 atoms): 12 s (200 k-points, 2 steps) and 23 s (49 k-points, 7 steps) on 4 vCPUs (Intel Xeon).", "r²SCAN single point with band energies, 3 runs (14 atoms, 49 k-points): from 7 s (bands at 6 k-points) to 13 s (bands at 48 k-points) on 4 vCPUs (AMD EPYC), summing to 28 s.", "r²SCAN+SOC single point with band energies (14 atoms, 49 k-points, bands at 10 k-points): 14 s on 16 vCPUs (AMD EPYC).", "Together these used 8.8 vCPU-minutes."]}}